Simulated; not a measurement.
{"formula": "Ba2SrV2O8", "space_group": "R-3m", "property": "electric field gradients and quadrupole couplings", "method": {"name": "r²SCAN", "program": "dft", "known_error": "In our tests on 74 crystals, 83 quadrupole couplings of various elements lay typically 10% from the measured ones, and within 25% four times in five, though small ones can be far off."}, "notes": ["The gradients are for atoms at rest. Vzz is the tensor's principal value of largest size. A coupling is the size of eQVzz/h, for the isotope's tabulated quadrupole moment Q (Stone, IAEA, INDC(NDS)-0833, 2021). A site's number counts its element's sites in the structure's order.", "The remaining notes are on the crystal's structure and ground state.", "In our tests on thirteen oxides of pentavalent V, the gap in r²SCAN was from 13% narrower than the measured one to 30% wider, and more often wider."], "caution": "The crystal's structure or ground state is in some doubt; see the notes after the results.", "structure": {"cell": {"a": 5.742, "c": 21.05}, "sites": [["Ba", "6c", 0, 0, 0.2033], ["Sr", "3a", 0, 0, 0], ["V", "6c", 0, 0, 0.4037], ["O", "6c", 0, 0, 0.3237], ["O", "18h", 0.163, 0.837, 0.5694]], "relaxed_in": "r²SCAN", "starting_structure": "a calculated one from the Open Quantum Materials Database"}, "values": {"sites": {"Ba": {"Vzz_1e21_V_per_m2": -14.4, "asymmetry": 0.0, "isotope": "137Ba", "quadrupole_coupling_size_MHz": 82.2, "highest_NQR_line_MHz": 41.1}, "Sr": {"Vzz_1e21_V_per_m2": -10.9, "asymmetry": 0.0, "isotope": "87Sr", "quadrupole_coupling_size_MHz": 80.0, "highest_NQR_line_MHz": 13.3}, "V": {"Vzz_1e21_V_per_m2": -0.47, "asymmetry": 0.0, "Vzz_axis": "along c (towards a neighbouring O)", "isotope": "51V", "quadrupole_coupling_size_MHz": 0.585, "highest_NQR_line_MHz": 0.125}, "O1": {"Vzz_1e21_V_per_m2": 0.62, "asymmetry": 0.0, "isotope": "17O", "quadrupole_coupling_size_MHz": 0.386, "highest_NQR_line_MHz": 0.116}, "O2": {"Vzz_1e21_V_per_m2": -1.49, "asymmetry": 0.44, "isotope": "17O", "quadrupole_coupling_size_MHz": 0.921, "highest_NQR_line_MHz": 0.267}}}, "ground_state": {"method": "r²SCAN", "program": "dft", "energy_above_hull_meV_per_atom": 16, "magnetic_order": "none"}, "notes_on_the_results": {"notes": ["By Löwdin's projections, V's d orbitals hold 3.31 electrons, and dxy + dx²−y² − (dxz + dyz)/2 − dz² is −0.03, with z along the axis of Vzz. These counts move charge from anions to cations, so they compare only between sites with like neighbours, and to about 0.03 electron. A positive imbalance makes Vzz more positive, but uneven p orbitals, which aren't counted, often outweigh it.", "The remaining notes are on the crystal's structure and ground state.", "Another structure of this formula, one from the Materials Project in space group R3m, lies 7 meV per atom below the crystal."]}, "run_times": {"this_property": ["r²SCAN single point with electric field gradients (13 atoms, 196 k-points): 8 s on 4 vCPUs (AMD EPYC).", "r²SCAN single point (13 atoms, 196 k-points): 12 s on 4 vCPUs (AMD EPYC).", "Together these used 80 vCPU-seconds."]}}